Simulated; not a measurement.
{"formula": "Ba6PtAu5", "space_group": "Cmmm", "property": "plasma frequency and Fermi velocity", "method": {"name": "r²SCAN", "program": "The DFT code and BoltzTraP2 26.3.1", "known_error": "In our tests on 28 metals, its plasma frequencies missed the measured ones by 13% in the median and were mostly too high, most of all in the magnets Fe and FeSn, at 1.7 and 2.6 times the measured."}, "notes": ["BoltzTraP2 interpolated the bands from 4632 irreducible k-points. The sums over the Fermi surface are at 300 K, without spin–orbit coupling. The plasma frequency is Drude's, unscreened. All electrons are taken to have one mean free path λ, which isn't calculated. Correlations that make electrons heavier are left out."], "values": {"plasma_frequency_eV": 4.54, "rms_fermi_velocity_1e5_m_per_s": 5.76, "resistivity_times_mean_free_path_1e-16_ohm_m2": 14.8, "lowest_plasma_frequency_eV": 4.41, "highest_plasma_frequency_eV": 4.65, "resistivity_times_mean_free_path_along_best_axis_1e-16_ohm_m2": 14.1, "resistivity_times_mean_free_path_along_worst_axis_1e-16_ohm_m2": 15.9}, "structure": {"cell": {"a": 5.594, "b": 16.784, "c": 7.916}, "sites": [["Ba", "4k", 0, 0, 0.2406], ["Ba", "8n", 0, 0.3376, 0.2471], ["Pt", "2b", 0.5, 0, 0], ["Au", "2c", 0.5, 0, 0.5], ["Au", "4i", 0, 0.1714, 0], ["Au", "4j", 0, 0.1665, 0.5]], "relaxed_in": "r²SCAN", "starting_structure": "a calculated one from the Alexandria database"}, "ground_state": {"method": "r²SCAN", "program": "dft", "energy_above_hull_meV_per_atom": 32, "magnetic_order": "none"}, "notes_on_the_results": {"notes": ["The plasma frequency is 4.65 eV along c, 4.56 along a and 4.41 along b, with a root mean square of 4.54. On their own k-mesh, these sums have 0.74 states per eV and atom at the Fermi level.", "The resistivity times λ is 14.1 × 10⁻¹⁶ Ω m² along c, 14.6 along a and 15.9 along b, with a harmonic mean of 14.8."]}, "run_times": {"this_property": ["r²SCAN single point with band energies, 16 runs (12 atoms, 144 k-points): from 14 s (bands at 102 k-points) to 2.6 min (bands at 867 k-points) on 16 vCPUs, summing to 13 min.", "BoltzTraP2, band interpolation and Boltzmann transport, 5 runs (12 atoms, 7 bands): from 7 s (45 irreducible k-points) to 24 s (1,734 irreducible k-points) on 4 vCPUs (AMD EPYC), summing to 56 s.", "BoltzTraP2, band interpolation and Boltzmann transport (12 atoms, 7 bands, 4,632 irreducible k-points): 82 s on 32 vCPUs (AMD EPYC).", "Together these used 4.2 vCPU-hours."]}}